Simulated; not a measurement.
{"formula": "ZrTi2W", "space_group": "P4/mmm", "property": "plasma frequency and Fermi velocity", "method": {"name": "r²SCAN", "program": "The DFT code and BoltzTraP2 26.3.1", "known_error": "In our tests on 28 metals, its plasma frequencies missed the measured ones by 13% in the median and were mostly too high, most of all in the magnets Fe and FeSn, at 1.7 and 2.6 times the measured."}, "notes": ["BoltzTraP2 interpolated the bands from 654 irreducible k-points. The sums over the Fermi surface are at 300 K, without spin–orbit coupling. The plasma frequency is Drude's, unscreened. All electrons are taken to have one mean free path λ, which isn't calculated. Correlations that make electrons heavier are left out."], "structure": {"cell": {"a": 3.245, "c": 6.876}, "sites": [["Zr", "1a", 0, 0, 0], ["Ti", "2h", 0.5, 0.5, 0.2897], ["W", "1b", 0, 0, 0.5]], "relaxed_in": "r²SCAN", "starting_structure": "a calculated one from the Alexandria database"}, "values": {"plasma_frequency_eV": 4.93, "rms_fermi_velocity_1e5_m_per_s": 3.23, "resistivity_times_mean_free_path_1e-16_ohm_m2": 6.92, "lowest_plasma_frequency_eV": 3.97, "highest_plasma_frequency_eV": 5.34, "resistivity_times_mean_free_path_along_best_axis_1e-16_ohm_m2": 5.84, "resistivity_times_mean_free_path_along_worst_axis_1e-16_ohm_m2": 11.0}, "ground_state": {"method": "r²SCAN", "program": "dft", "energy_above_hull_meV_per_atom": 128, "magnetic_order": "none"}, "notes_on_the_results": {"notes": ["The plasma frequency is 5.34 eV in the ab plane and 3.97 along c, with a root mean square of 4.93. On their own k-mesh, these sums have 1.62 states per eV and atom at the Fermi level.", "The resistivity times λ is 5.84 × 10⁻¹⁶ Ω m² in the ab plane and 11.0 along c, with a harmonic mean of 6.92."]}, "run_times": {"this_property": ["r²SCAN single point with band energies, 5 runs (4 atoms, 576 k-points): from 8 s (bands at 105 k-points) to 15 s (bands at 320 k-points) on 4 vCPUs (AMD EPYC), summing to 60 s.", "BoltzTraP2, band interpolation and Boltzmann transport, 3 runs (4 atoms, 6 bands): from 4 s (105 irreducible k-points) to 9 s (654 irreducible k-points) on 4 vCPUs (AMD EPYC), summing to 17 s.", "Together these used 5.1 vCPU-minutes."]}}